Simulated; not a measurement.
{"material": "amorphous SiO₂/largely crystalline HfO₂ with an oxide layer of 50% In and 50% Zr", "family": "dipole layers between amorphous silica and largely crystalline hafnia", "design": {"dopant": "Zr", "codopant": "In", "share": 50}, "added_cations_1e14_per_cm2": {"In": 3.63, "Zr": 3.63}, "method": "Learned potentials made this structure. NEP89 quenched the two films, and PET-MAD relaxed them, and then, with every mass set to 25 u, melted the middle of the stack at 5000 K, held it at 3200 K for 4.5 ps, cooled it to 1400 K in 9 ps and then to 100 K, and relaxed it. r²SCAN at 500 eV (PAW, Γ point, dipole correction) then relaxed it for up to 12 steps, towards 0.12 eV/Å. Atoms tagged 0 stayed where the potentials put them, and those tagged 2 moved as one body. The undoped stacks' and crystalline oxides' values were calculated beforehand in the DFT code, with the same PAW files. A threshold shift is the vacuum step of a blank, which is the same stack with a layer of HfO₂, less this stack's.", "check_against_measurements": "This method missed its check: for six elements, differences between mean shifts were 0.32 V off, where 0.25 was allowed and predicting no change gives 0.44. That supports a large change's direction, and not its size. The other quantities are unchecked. No measured shift was compared for In. No measured shift was compared for Zr.", "limits": "There is no silicon channel, gate metal or fixed charge, and the layer was put at the interface by hand. The potentials have no explicit long-range electrostatics. PET-MAD's energies favour large dipoles more than r²SCAN's do, so it probably exaggerates differences between layers. The slab's free faces can set its gap. The melt's height is fixed by an assumed volume for each oxide, which the added thickness mostly repeats.", "note": "This is one small glass. Its step scatters from glass to glass by 0.6 to 1.2 V, depending on the layer, so only the mean of many is a prediction. A state's shares are as the DFT code divides it among the atoms, and another division would give other shares.", "zero_of_the_shifts": "The blank only adds HfO₂ to HfO₂, which should shift nothing, yet its vacuum step lies 0.26 ± 0.05 V from that of the stack with no layer, for an unknown cause. So the zero of these shifts is unsure by about that much, and those from the blank were mostly more negative than the measured ones. This layer's mean shift is negative from the blank and positive from the stack with no layer, so the calculation doesn't show which way it moves a threshold.", "threshold_shift_of_all_cells_V": {"mean": -0.121, "standard_error": 0.066, "cells": 128, "mean_from_the_stack_with_no_layer": 0.144}, "r2SCAN": {"vacuum_step_hafnia_less_silica_eV": -1.666, "slab_gap_eV": 3.425, "highest_filled_state_shares": {"O": 0.94, "Si": 0.0, "Hf": 0.03, "In": 0.02, "Zr": 0.01}, "lowest_empty_state_shares": {"O": 0.53, "Si": 0.01, "Hf": 0.05, "In": 0.37, "Zr": 0.05}, "threshold_shift_V": 0.095, "largest_force_left_eV_per_angstrom": 0.075, "dopants": {"In": {"effective_coordination_number": 4.42, "oxygen_bond_angstrom": 2.127, "share_of_its_oxygens_on_Si": 0.25, "share_of_its_oxygens_on_Hf": 0.75}, "Zr": {"effective_coordination_number": 5.2, "oxygen_bond_angstrom": 2.087, "share_of_its_oxygens_on_Si": 0.32, "share_of_its_oxygens_on_Hf": 0.68}}, "Si_O_Si_bridges": 43, "oxygens_on_one_Si": 10, "O_O_bonds": 0}, "structure_from_the_learned_potentials": {"cell_angstrom": [10.5, 10.5, 29.0], "elements": "O Si Si O O Si Si O O Si O O O O O O Si Si O O O O O Si O O O O O Si O O Si Si Si O O O O O Si O Si O O Si O Si O O O O O O Si Si Si O Si O Si O O O O O Si Si Si O O O O O O O Hf O O Hf Hf O Hf O Hf O O Hf O O O Hf O O Hf O Hf O O Hf O O O O Hf O O O Hf Hf O O O Hf O Hf O Hf O O O Hf O Hf O Hf O O O Hf O O Hf O O Hf O Hf O O O Hf O O O O O O O In Zr In O O In O O O O O Zr Zr O Zr In O", "tags": "0111011010010010000011001111000001011000110100110100011000110100110110001221211212112121121222211112112222122112222121112112211212111221221121221111111111111111111111", "positions_angstrom": [[3.617, 1.126, 7.335], [0.194, 1.102, 11.599], [7.881, 0.899, 11.93], [7.983, 0.741, 10.295], [2.63, 7.328, 5.509], [6.971, 5.803, 11.737], [2.997, 1.49, 11.425], [6.095, 4.151, 5.746], [7.184, 6.937, 12.913], [1.507, 3.139, 6.132], [9.418, 0.23, 5.963], [2.149, 8.501, 9.926], [2.141, 4.634, 5.892], [0.182, 6.115, 5.955], [6.048, 2.922, 10.137], [10.441, 2.784, 5.799], [6.279, 2.517, 5.936], [1.749, 6.162, 6.285], [7.219, 9.412, 6.814], [8.988, 1.961, 7.886], [2.933, 1.619, 9.82], [0.627, 3.232, 15.393], [2.459, 2.173, 5.235], [8.832, 9.543, 6.915], [6.254, 4.408, 12.302], [4.523, 8.41, 11.034], [8.627, 8.016, 10.442], [3.159, 10.4, 11.751], [9.32, 8.074, 6.519], [2.61, 7.685, 8.604], [4.846, 8.746, 6.276], [6.202, 2.205, 7.535], [6.778, 5.261, 6.736], [3.738, 7.811, 15.728], [9.443, 6.507, 6.891], [10.451, 1.358, 9.997], [9.312, 1.565, 12.388], [1.699, 2.822, 7.726], [9.465, 6.393, 8.522], [7.808, 2.2, 5.484], [1.015, 6.833, 12.484], [5.938, 6.302, 10.598], [3.26, 8.761, 6.052], [0.242, 6.625, 11.034], [5.09, 1.649, 5.219], [9.194, 1.832, 6.261], [4.187, 2.469, 12.0], [2.973, 8.843, 11.297], [9.324, 9.931, 8.414], [8.372, 5.469, 10.931], [3.969, 6.852, 8.918], [2.619, 8.9, 7.53], [6.53, 4.688, 8.236], [0.371, 10.044, 11.898], [5.737, 2.964, 11.723], [3.077, 2.262, 8.362], [6.088, 8.315, 7.182], [6.265, 6.781, 6.691], [9.314, 6.596, 10.154], [1.54, 1.927, 12.031], [3.602, 1.123, 5.705], [6.642, 1.799, 12.406], [8.343, 5.433, 6.392], [1.749, 6.509, 7.892], [7.672, 9.932, 12.717], [4.983, 7.858, 14.662], [5.746, 3.326, 8.613], [9.163, 0.89, 9.131], [5.144, 7.469, 9.871], [5.972, 8.356, 8.814], [3.092, 10.142, 5.202], [4.138, 3.494, 8.463], [3.605, 8.313, 18.928], [0.244, 7.944, 21.775], [0.293, 9.696, 23.729], [0.594, 9.888, 16.193], [1.659, 9.694, 22.254], [3.679, 4.678, 15.132], [1.568, 4.483, 18.147], [6.907, 2.687, 22.273], [10.487, 7.906, 19.56], [5.496, 0.942, 21.784], [7.971, 2.607, 18.274], [1.438, 2.798, 20.143], [9.499, 4.438, 23.365], [6.697, 7.882, 18.082], [8.351, 9.692, 23.795], [0.105, 4.409, 19.604], [7.344, 5.624, 16.139], [8.019, 4.437, 21.986], [3.576, 0.522, 18.996], [6.907, 6.188, 22.273], [3.094, 9.692, 23.789], [8.353, 6.191, 23.795], [1.658, 2.693, 22.252], [6.211, 9.719, 20.109], [5.4, 7.888, 19.658], [0.037, 5.881, 15.734], [4.138, 2.77, 19.92], [6.911, 9.689, 22.268], [9.28, 9.463, 19.859], [4.202, 6.084, 19.885], [5.537, 2.687, 23.745], [5.492, 4.437, 21.786], [1.657, 6.194, 22.254], [2.773, 7.944, 21.97], [9.166, 4.421, 18.011], [8.022, 7.939, 21.981], [9.497, 7.94, 23.364], [7.916, 6.16, 18.288], [6.708, 6.158, 20.045], [5.493, 7.933, 21.786], [8.352, 2.687, 23.798], [9.5, 0.941, 23.364], [5.538, 6.186, 23.745], [10.287, 0.67, 19.688], [0.242, 4.443, 21.773], [5.317, 1.024, 19.752], [8.624, 2.47, 16.266], [1.424, 6.231, 20.083], [0.295, 2.693, 23.73], [5.328, 4.391, 19.692], [6.712, 2.644, 20.114], [4.24, 4.441, 23.367], [5.537, 9.69, 23.736], [2.811, 6.271, 18.475], [4.064, 4.358, 17.953], [2.776, 0.942, 21.968], [8.875, 0.65, 17.978], [4.241, 7.94, 23.367], [6.624, 4.34, 18.134], [3.379, 1.725, 16.749], [2.706, 2.657, 18.472], [2.772, 4.446, 21.971], [0.293, 6.191, 23.731], [5.196, 1.168, 16.214], [0.247, 0.947, 21.773], [4.242, 0.94, 23.365], [1.315, 9.671, 19.932], [9.413, 2.58, 19.683], [8.024, 0.94, 21.978], [0.092, 7.916, 15.866], [3.095, 2.693, 23.781], [3.095, 6.194, 23.786], [9.316, 7.726, 17.648], [5.78, 2.911, 15.645], [1.425, 5.399, 13.083], [1.332, 7.809, 17.854], [9.384, 6.18, 19.757], [7.897, 9.421, 17.256], [1.756, 4.911, 14.95], [9.121, 4.41, 15.821], [10.468, 7.608, 13.524], [2.219, 7.254, 15.316], [10.487, 1.4, 16.264], [8.57, 8.492, 15.291], [6.443, 10.086, 15.657], [2.306, 7.824, 12.362], [1.101, 1.175, 18.108], [4.196, 6.696, 16.875], [6.843, 8.522, 14.238], [2.371, 9.776, 17.944], [6.203, 1.317, 17.918], [5.325, 4.755, 16.272], [9.356, 8.736, 12.164], [3.595, 9.331, 16.349]]}, "structure_after_r2SCAN": {"cell_angstrom": [10.5, 10.5, 29.0], "elements": "O Si Si O O Si Si O O Si O O O O O O Si Si O O O O O Si O O O O O Si O O Si Si Si O O O O O Si O Si O O Si O Si O O O O O O Si Si Si O Si O Si O O O O O Si Si Si O O O O O O O Hf O O Hf Hf O Hf O Hf O O Hf O O O Hf O O Hf O Hf O O Hf O O O O Hf O O O Hf Hf O O O Hf O Hf O Hf O O O Hf O Hf O Hf O O O Hf O O Hf O O Hf O Hf O O O Hf O O O O O O O In Zr In O O In O O O O O Zr Zr O Zr In O", "tags": "0111011010010010000011001111000001011000110100110100011000110100110110001221211212112121121222211112112222122112222121112112211212111221221121221111111111111111111111", "positions_angstrom": [[3.617, 1.126, 7.335], [0.192, 1.03, 11.593], [7.863, 0.83, 11.867], [7.965, 0.758, 10.238], [2.63, 7.328, 5.509], [7.01, 5.668, 11.598], [3.0, 1.428, 11.4], [6.095, 4.151, 5.746], [7.269, 6.785, 12.741], [1.507, 3.139, 6.132], [9.418, 0.23, 5.963], [2.201, 8.531, 9.921], [2.141, 4.634, 5.892], [0.182, 6.115, 5.955], [6.05, 2.877, 10.117], [10.441, 2.784, 5.799], [6.279, 2.517, 5.936], [1.749, 6.162, 6.285], [7.219, 9.412, 6.814], [8.988, 1.961, 7.886], [2.931, 1.571, 9.802], [0.518, 2.872, 14.869], [2.459, 2.173, 5.235], [8.832, 9.543, 6.915], [6.272, 4.328, 12.249], [4.586, 8.335, 11.063], [8.604, 7.917, 10.453], [3.209, 10.344, 11.765], [9.32, 8.074, 6.519], [2.61, 7.685, 8.604], [4.846, 8.746, 6.276], [6.202, 2.205, 7.535], [6.778, 5.261, 6.736], [3.662, 7.413, 15.294], [9.443, 6.507, 6.891], [10.461, 1.297, 9.999], [9.295, 1.475, 12.373], [1.699, 2.822, 7.726], [9.465, 6.393, 8.522], [7.808, 2.2, 5.484], [1.077, 6.686, 12.285], [5.966, 6.204, 10.49], [3.26, 8.761, 6.052], [0.314, 6.578, 10.84], [5.09, 1.649, 5.219], [9.194, 1.832, 6.261], [4.183, 2.41, 11.97], [3.031, 8.788, 11.296], [9.324, 9.931, 8.414], [8.424, 5.332, 10.833], [3.969, 6.852, 8.918], [2.619, 8.9, 7.53], [6.53, 4.688, 8.236], [0.373, 9.979, 11.937], [5.73, 2.889, 11.695], [3.077, 2.262, 8.362], [6.088, 8.315, 7.182], [6.265, 6.781, 6.691], [9.329, 6.53, 10.12], [1.546, 1.844, 12.019], [3.602, 1.123, 5.705], [6.634, 1.726, 12.368], [8.343, 5.433, 6.392], [1.749, 6.509, 7.892], [7.621, 9.845, 12.561], [4.881, 7.495, 14.217], [5.746, 3.326, 8.613], [9.167, 0.888, 9.115], [5.172, 7.425, 9.852], [5.972, 8.356, 8.814], [3.092, 10.142, 5.202], [4.138, 3.494, 8.463], [3.443, 7.94, 18.416], [0.086, 7.554, 21.222], [0.135, 9.305, 23.177], [0.528, 9.517, 15.789], [1.501, 9.303, 21.702], [3.605, 4.353, 14.638], [1.425, 4.117, 17.573], [6.75, 2.296, 21.721], [10.342, 7.513, 19.052], [5.338, 0.551, 21.232], [7.838, 2.252, 17.743], [1.291, 2.418, 19.59], [9.341, 4.047, 22.813], [6.567, 7.489, 17.561], [8.193, 9.301, 23.243], [-0.034, 4.03, 19.052], [7.253, 5.266, 15.636], [7.861, 4.046, 21.434], [3.445, 0.17, 18.398], [6.749, 5.797, 21.72], [2.936, 9.301, 23.237], [8.195, 5.8, 23.242], [1.5, 2.302, 21.7], [6.059, 9.336, 19.535], [5.237, 7.493, 19.108], [-0.095, 5.515, 15.269], [3.988, 2.383, 19.39], [6.753, 9.298, 21.716], [9.127, 9.088, 19.265], [4.044, 5.699, 19.361], [5.379, 2.296, 23.193], [5.334, 4.046, 21.234], [1.499, 5.803, 21.702], [2.616, 7.553, 21.418], [9.042, 4.042, 17.471], [7.864, 7.548, 21.429], [9.34, 7.549, 22.812], [7.782, 5.769, 17.768], [6.55, 5.765, 19.504], [5.335, 7.542, 21.234], [8.194, 2.296, 23.246], [9.342, 0.55, 22.811], [5.38, 5.795, 23.193], [10.143, 0.327, 19.149], [0.084, 4.052, 21.221], [5.167, 0.653, 19.204], [8.52, 2.078, 15.738], [1.286, 5.834, 19.542], [0.137, 2.302, 23.178], [5.174, 4.005, 19.15], [6.565, 2.269, 19.582], [4.083, 4.05, 22.815], [5.379, 9.299, 23.184], [2.677, 5.891, 17.94], [3.924, 3.983, 17.429], [2.618, 0.551, 21.416], [8.71, 0.333, 17.512], [4.083, 7.549, 22.815], [6.488, 3.97, 17.602], [3.201, 1.411, 16.174], [2.576, 2.293, 17.924], [2.614, 4.055, 21.419], [0.136, 5.8, 23.179], [5.031, 0.874, 15.703], [0.089, 0.556, 21.221], [4.084, 0.549, 22.813], [1.157, 9.305, 19.404], [9.266, 2.23, 19.177], [7.866, 0.549, 21.426], [-0.029, 7.539, 15.482], [2.937, 2.302, 23.229], [2.937, 5.804, 23.234], [9.172, 7.323, 17.19], [5.67, 2.581, 15.108], [1.438, 5.187, 12.718], [1.176, 7.421, 17.373], [9.238, 5.78, 19.252], [7.789, 9.069, 16.926], [1.671, 4.55, 14.554], [9.0, 4.024, 15.269], [10.493, 7.4, 13.317], [2.153, 6.774, 14.991], [10.396, 1.04, 15.71], [8.487, 8.29, 14.918], [6.258, 9.765, 15.334], [2.348, 7.714, 12.294], [0.946, 0.84, 17.58], [4.195, 6.339, 16.45], [6.708, 8.334, 13.926], [2.204, 9.407, 17.418], [6.031, 1.052, 17.399], [5.245, 4.423, 15.756], [9.347, 8.669, 12.148], [3.43, 8.935, 15.859]]}, "run_times": ["melt and quench of 2 cells with the learned potential PET-MAD, 64 runs (166 atoms): 2,356 to 4,833 s each on 4 vCPUs (AMD EPYC, Intel Xeon).", "r²SCAN relaxation, 128 runs (166 atoms): 92 to 1,070 s each on 16 vCPUs (AMD EPYC, Intel Xeon).", "HSE06 single point, 4 runs (166 atoms): 469 to 972 s each on 16 vCPUs (AMD EPYC, Intel Xeon)."]}